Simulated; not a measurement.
{"step": "Ru(Me-amd)* + H* → Ru* + HMe-amd*", "abbreviations": {"HMe-amd": "N,N'-dimethylacetamidine, C4H10N2", "Me-amd": "N,N'-dimethylacetamidinate, C4H9N2"}, "face": "RuAl(110)", "about": "Part of a network of reactions for the thermal atomic layer deposition of RuAl on itself. The slab was cut from the crystal at rev-vdW-DF2's lattice (a = 2.993 Å), and is 6.3 Å thick, with its lowest 50% of atoms held and Al and Ru outermost. In rev-vdW-DF2 its surface energy is 42% above that of the lowest face that was tried, (100), at chemical potentials midway between those of the film's equilibria with its two neighbouring solids. In rev-vdW-DF2's tests of this slab with Cl, CO and an adatom, a finer k-mesh than the energies' moved an energy of adsorption by up to 0.007 eV (0.4%), a wider cell (where the site was the same) by 0.01 eV (0.6%), and more held layers by 0.05 eV (2.7%), where the percentages are of those energies' mean size. The clean slab has no moment in rev-vdW-DF2, but r²SCAN+rVV10 has a magnetic state that is 1 meV an atom lower, which isn't used.", "method": "Plane-wave PAW DFT in our DFT code. rev-vdW-DF2 made the structures and vibrations, from starts that learned potentials proposed, and r²SCAN+rVV10, optB88-vdW and RPBE are single points on those structures. optB88-vdW is close kin to rev-vdW-DF2, so their agreement shows little, and RPBE has no dispersion, so it binds large fragments too weakly. A star marks what is adsorbed. Each fragment is alone in its cell on a clean face, where a film that grows is crowded and rough. Energies are electronic, with no zero-point energy unless they say so. The slab is Al32Ru32, with its lowest 32 atoms held, in a cell of 1.01 nm² by 25 Å, with a dipole correction. Its k-mesh is 2×2 shifted for structures and 3×3 for energies, which are extrapolated from a Gaussian smearing of 0.2 eV. Each energy had a search for lower electronic states. rev-vdW-DF2's also tested for a magnet, and the other methods have spin only where it found one. Wavenumbers are with the slab held still, so by the reduced mass the stretch of a bond to one of its atoms is too low, by up to about half where that atom is much the lighter. Reactants and products are each at their lowest found, and apart, from runs that aren't among those timed here. Atoms count as bonded within 1.22 times the sum of their covalent radii plus 0.1 Å, and hollows of different stacking aren't told apart.", "search": "The learned potential PET-MAD began 32 scans, and refined the lowest. Another learned potential climbed from 32 copies of the lowest tops. DFT tried 2 of the lowest paths, and a lower one may exist. Moves between sites and conformers are taken to be faster than the step. One calculator jumped between all these structures, which is the likely cause of any warning on its trajectory's energy.", "known_errors": ["Against 15 barriers of small molecules on Ru, Rh, Ir and NiAl, derived from measurements (three are those of functionals that match molecular beams, one of them RPBE), the mean absolute error was 0.41 eV (46% of the mean size) in rev-vdW-DF2, 0.50 (55%) in r²SCAN+rVV10, 0.35 (39%) in optB88-vdW and 0.16 (18%) in RPBE. On average rev-vdW-DF2 put the 7 from the gas 0.56 eV (77%) too low, the 5 splittings on the surface 0.29 eV (31%) too low and the 3 recombinations 0.28 eV (22%) too high. In rev-vdW-DF2, 29 differences between them of over 0.2 eV (0.87 on average) were 58% off, and 86% had the right sign. So rev-vdW-DF2 missed our pass mark (0.2 eV and 25%, with differences under 50% off and 85% right in sign). RPBE met it. Trends between faces are barely tested. No measured case had a halogen, a precursor or a large ligand, or was on Mo or a silicide.", "In all 26 whole reactions that were checked against tabulated enthalpies (of metal halides, carbonyls and RuO₄), all four methods put the way from the gaseous precursor to the film too far uphill, by a mean 1.6 to 1.9 eV a molecule (47% to 57% of the mean size). Their spread doesn't show this error, and how it's shared among the steps is unknown.", "A random 162 steps were searched again on PET-MAD alone, about three times as hard and from another seed. In rev-vdW-DF2 its top was over 0.1 eV lower (about 14% of a typical barrier) in 24, and that much higher in 11. Only 10 of the lower ones were converged saddles that lead to the products, and those were at most 0.5 eV lower.", "As a test of the program alone, VASP made r²SCAN+rVV10 single points on the same structures for 1099 steps of smaller fragments without spin. Its barriers differed from our DFT code's by a mean 0.004 eV (0.6% of their mean size), and by at most 0.03."], "outcome": "The top is a saddle that was converged on DFT's forces, with a negative curvature along its mode. DFT relaxations from its two sides gave the structures before and after it. Those could stop at 0.05 eV/Å, so either may be a shelf and no true minimum. It's the highest point of a path of several stages, not all of which DFT followed.", "top_above_the_reactants_eV": {"rev-vdW-DF2": 1.81, "r²SCAN+rVV10": 1.98, "optB88-vdW": 1.89, "RPBE": 2.42, "range": "0.61 eV, 30% of their mean size (0.17 eV without RPBE)"}, "reaction_energy_eV": {"rev-vdW-DF2": 0.48, "r²SCAN+rVV10": 0.59, "optB88-vdW": 0.5, "RPBE": 1.16, "range": "0.68 eV, 100% of their mean size (0.11 eV without RPBE)", "signs": "agree"}, "rates": {"about": "By transition-state theory, at kT/h over the highest in free energy of the top and the two sides, with no tunnelling, diffusion or count of equivalent paths. Where two fragments meet, a constant is per site, and is to be multiplied by both coverages. The adsorbate's atoms vibrate harmonically on a rigid slab, with imaginary modes and those under 50 cm⁻¹ raised to that, which understates the entropy of what is loosely bound.", "°C": [200, 300, 400], "forward": {"rev-vdW-DF2_zero_point_change_to_the_top_eV": -0.05, "rev-vdW-DF2_prefactor_over_the_top_at_300_°C_per_s": "2.0e+11", "log10_rate_constant_per_s": {"rev-vdW-DF2": [-7.5, -4.2, -1.9], "r²SCAN+rVV10": [-9.2, -5.6, -3.1], "optB88-vdW": [-8.3, -4.9, -2.5], "RPBE": [-13.9, -9.5, -6.4], "range": [6.4, 5.3, 4.5], "range_without_RPBE": [1.7, 1.4, 1.2]}}, "backward": {"rev-vdW-DF2_zero_point_change_to_the_top_eV": -0.23, "rev-vdW-DF2_prefactor_over_the_top_at_300_°C_per_s": "3.2e+13", "log10_rate_constant_per_s": {"rev-vdW-DF2": [1.6, 3.8, 5.3], "r²SCAN+rVV10": [1.1, 3.3, 4.9], "optB88-vdW": [1.1, 3.3, 4.9], "RPBE": [2.4, 4.4, 5.9], "range": [1.3, 1.1, 1.0], "range_without_RPBE": [0.5, 0.5, 0.4]}}}, "in_rev-vdW-DF2": {"apart": {"Ru(Me-amd)*": "Ru to 2 Al and 2 Ru", "H*": "H to 2 Ru", "Ru*": "Ru to 2 Al and 2 Ru", "HMe-amd*": "N to 1 Al and 1 Ru; C to 1 Ru; N to 1 Ru"}, "along_the_path": {"before": {"eV_against_the_top_on_the_structures_mesh": -1.19, "parting_Ru1–N6_Å": 2.15, "forming_N12–H17_Å": 2.54, "bonded": "Ru to 2 Al and 2 Ru; N to 1 Ru (×2); H to 1 Al and 2 Ru"}, "top": {"eV_against_the_top_on_the_structures_mesh": 0.0, "parting_Ru1–N6_Å": 2.09, "forming_N12–H17_Å": 1.47, "bonded": "Ru to 2 Al and 2 Ru; N to 1 Ru (×2); H to 1 Ru"}, "after": {"eV_against_the_top_on_the_structures_mesh": -0.82, "parting_Ru1–N6_Å": 2.1, "forming_N12–H17_Å": 1.03, "bonded": "Ru to 2 Al and 2 Ru; N to 1 Ru (×2)"}}, "at_the_top": {"bonds_to_the_slab_Å": {"Ru1–Al(s)": [2.41, 2.51], "Ru1–Ru(s)": [2.49, 2.85], "N6–Ru(s)": [2.07], "N12–Ru(s)": [2.16], "H17–Ru(s)": [1.71]}, "own_bonds_Å": {"Ru1–N6": 2.09, "C2–N6": 1.47, "Ru1–C7": 2.22, "N6–C7": 1.42, "C7–C8": 1.52, "C7–N12": 1.38, "N12–C13": 1.46}, "bader_charge_e": -1.02, "bader_charges_e": {"Ru1": -0.53, "C2": 0.3, "N6": -0.98, "C7": 0.68, "C8": 0.01, "N12": -0.99, "C13": 0.32}, "work_function_eV": {"clean": 4.91, "with_it": 3.61}, "d_band_centre_of_the_bonded_atoms_when_clean_eV": -0.83, "largest_move_of_a_slab_atom_Å": 0.2, "wavenumbers_cm-1": "1192i 71 80 97 100 127 158 169 178 224 240 252 266 285 351 385 413 466 481 541 581 754 918 972 999 1070 1072 1080 1082 1123 1233 1281 1346 1380 1392 1407 1414 1422 1426 1436 1440 1596 2867 2882 2895 2923 2942 2964 2991 3004 3043", "structure_Å": "Ru1 0.00 0.00 1.75; C2 -1.68 2.28 3.03; H3 -2.71 2.65 3.19; H4 -1.22 2.06 4.00; H5 -1.10 3.08 2.53; N6 -1.73 1.12 2.13; C7 -2.01 -0.15 2.68; C8 -1.54 -0.40 4.11; H9 -0.54 0.06 4.26; H10 -1.44 -1.47 4.30; H11 -2.21 0.04 4.87; N12 -3.06 -0.91 2.20; C13 -3.55 -2.01 3.03; H14 -3.69 -1.71 4.08; H15 -2.86 -2.87 2.98; H16 -4.52 -2.33 2.62; H17 -4.14 -0.14 1.55; Al(s) 0.76 1.64 0.02; Al(s) -1.11 -1.14 -0.06; Ru(s) 1.52 -0.87 -0.02; Ru(s) -1.83 1.41 0.08; Ru(s) -3.65 -0.95 0.13"}}, "run_times": ["a search for a fragment's poses with the learned potential PET-MAD (80 atoms): 648 s on 16 vCPUs (AMD EPYC).", "a search for a step's saddles with the learned potential PET-MAD (81 atoms): 1,591 s on 16 vCPUs (AMD EPYC).", "rev-vdW-DF2 search for a saddle and its ends in our DFT code, with the learned potential PET-MAD choosing the steps (81 atoms): 2,394 s on 16 vCPUs (Intel Xeon).", "rev-vdW-DF2 relaxation of a slab in our DFT code (64 atoms): 22 s on 16 vCPUs (AMD EPYC).", "rev-vdW-DF2 single point on a slab in our DFT code, with a search for lower electronic states, 3 runs (64 to 81 atoms): 15 to 615 s each on 16 vCPUs (AMD EPYC, Intel Xeon).", "r²SCAN+rVV10 single point on a slab in our DFT code, with a search for lower electronic states, 2 runs (64 to 81 atoms): 94 to 202 s each on 16 vCPUs (AMD EPYC, Intel Xeon).", "optB88-vdW single point on a slab in our DFT code, with a search for lower electronic states, 2 runs (64 to 81 atoms): 29 to 137 s each on 16 vCPUs (AMD EPYC, Intel Xeon).", "RPBE single point on a slab in our DFT code, with a search for lower electronic states, 2 runs (64 to 81 atoms): 23 to 24 s each on 16 vCPUs (AMD EPYC).", "searches for saddles and their ends with a learned potential, and not DFT (81 atoms): 14 s on one shared H100.", "rev-vdW-DF2 force constants of an adsorbate by finite differences in our DFT code, 3 runs (81 atoms): 405 to 595 s each on 16 vCPUs (AMD EPYC, Intel Xeon)."]}